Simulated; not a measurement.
{"formula": "La2IrGe3", "space_group": "Fmmm", "property": "electric field gradients and quadrupole couplings", "method": {"name": "r²SCAN", "program": "dft", "known_error": "These runs use's own PAW data, which differ from the ground state's."}, "notes": ["The gradients are for atoms at rest. Vzz is the tensor's principal value of largest size. A coupling is the size of eQVzz/h, for the isotope's tabulated quadrupole moment Q (Stone, IAEA, INDC(NDS)-0833, 2021). A site's number counts its element's sites in the structure's order.", "Spin–orbit coupling is left out, which can move the gradients at and beside Ir. In our tests it moved some heavy elements' by next to nothing, and Bi's in Bi₂Se₃ by over half.", "At La1, La2, Ge1 and Ge2, a coarser mesh of k-points may change the gradient by up to a quarter, or by 0.04 × 10²¹ V/m² where it is small."], "values": {"sites": {"La1": {"Vzz_1e21_V_per_m2": -5.72, "asymmetry": 0.75, "isotope": "139La", "quadrupole_coupling_size_MHz": 28.5, "highest_NQR_line_MHz": 5.74}, "La2": {"Vzz_1e21_V_per_m2": 2.79, "asymmetry": 0.42, "isotope": "139La", "quadrupole_coupling_size_MHz": 13.9, "highest_NQR_line_MHz": 2.92}, "Ir": {"Vzz_1e21_V_per_m2": 33.6, "asymmetry": 0.11, "Vzz_axis": "along b", "isotope": "191Ir", "quadrupole_coupling_size_MHz": 664, "highest_NQR_line_MHz": 333}, "Ge1": {"Vzz_1e21_V_per_m2": 7.38, "asymmetry": 0.04, "isotope": "73Ge", "quadrupole_coupling_size_MHz": 35.0, "highest_NQR_line_MHz": 5.83}, "Ge2": {"Vzz_1e21_V_per_m2": 7.95, "asymmetry": 0.03, "isotope": "73Ge", "quadrupole_coupling_size_MHz": 37.7, "highest_NQR_line_MHz": 6.28}}}, "structure": {"cell": {"a": 8.581, "b": 8.729, "c": 14.757}, "sites": [["La", "8f", 0.25, 0.25, 0.25], ["La", "8h", 0, 0.2442, 0], ["Ir", "8i", 0, 0, 0.1648], ["Ge", "8i", 0, 0, 0.3301], ["Ge", "16n", 0.2487, 0, 0.0849]], "relaxed_in": "r²SCAN", "starting_structure": "a calculated one from the Alexandria database"}, "ground_state": {"method": "r²SCAN", "program": "dft", "energy_above_hull_meV_per_atom": 0, "magnetic_order": "none"}, "notes_on_the_results": {"notes": ["By Löwdin's projections in the DFT code, Ir's d orbitals hold 8.15 electrons, and dxy + dx²−y² − (dxz + dyz)/2 − dz² is −0.16, with z along the axis of Vzz. These counts move charge from anions to cations, so they compare only between sites with like neighbours, and to about 0.03 electron. A positive imbalance makes Vzz more positive, but uneven p orbitals, which aren't counted, often outweigh it.", "The gradient at Ir is less sure than the known error says."]}, "run_times": {"this_property": ["r²SCAN single point with electric field gradients (12 atoms, 720 k-points): 3.4 min on 4 vCPUs (Intel Xeon).", "r²SCAN single point with electric field gradients on a coarser k-mesh as a check (12 atoms, 360 k-points): 51 s on 4 vCPUs (Intel Xeon).", "r²SCAN single point (12 atoms, 360 k-points): 18 s on 16 vCPUs (AMD EPYC).", "Together these used 22 vCPU-minutes."]}}